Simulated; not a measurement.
{"formula": "AgTi2(PO4)3", "space_group": "R-3c", "property": "quasiparticle band gap", "method": {"name": "G₀W₀ from r²SCAN with the DFT code's correction for the incomplete basis, without phonons or spin–orbit coupling, but for the values that name the coupling", "program": "The DFT code, with the basis correction from", "known_error": "In our tests on 28 compounds of Ti, V or Cr, G₀W₀ from r²SCAN with the basis correction and the self-energy's diagonal alone missed 9 measured band gaps by 0.3 eV on average (by 6% in the median) and by 0.9 at worst, and was too wide in 7 and too narrow in 2. It lay from 0.27 eV below to 2.61 eV above the 19 measured optical gaps, which excitons can lower, and differed from them by 32% in the median. Spin–orbit coupling was included in 24 of those tests."}, "notes": ["For the gap with spin–orbit coupling, each band edge is moved as the coupling moves it in r²SCAN.", "Excitons absorb light below this gap: by some tens of meV in a covalent semiconductor, by up to several tenths of an eV in an oxide, and by 1 to 4 eV where molecular ions or separate groups, such as NO₂⁻ or VO₄³⁻, hold them.", "Coordinates of k are in the reciprocal axes of the conventional cell."], "values": {"band_gap_eV": 4.69, "gap_type": "indirect, but nearly direct", "valence_top_at": "Γ", "conduction_bottom_at": "near k = (0.2, 0.2, 0)", "least_direct_gap_eV": 4.73, "least_direct_gap_at": "near k = (0.16, 0.06, 0.03)", "numerical_error_eV": 0.25, "quasiparticle_weight_at_valence_top": 0.75, "quasiparticle_weight_at_conduction_bottom": 0.72, "gap_between_the_same_states_in_r²SCAN_eV": 2.32, "gap_between_the_same_states_with_bare_exchange_eV": 16.1, "band_gap_with_spin_orbit_eV": 4.61, "least_direct_gap_with_spin_orbit_eV": 4.66}, "structure": {"cell": {"a": 8.536, "c": 22.074}, "sites": [["Ag", "6b", 0, 0, 0], ["Ti", "12c", 0, 0, 0.1455], ["P", "18e", 0.2859, 0, 0.25], ["O", "36f", 0.0269, 0.1981, 0.1935], ["O", "36f", 0.0285, 0.1935, 0.9098]], "relaxed_in": "r²SCAN", "starting_structure": "a calculated one from the Materials Cloud three-dimensional crystals database, as copied in the data set Massive Atomic Diversity"}, "ground_state": {"method": "r²SCAN", "program": "dft", "energy_above_hull_meV_per_atom": 0, "band_gap_eV": 2.32, "magnetic_order": "none"}, "notes_on_the_results": {"notes": ["At their nearest, the two edges' k-points lie 0.29 Å⁻¹ apart.", "Other k-points, in another valley or along a flat band, lie so near an edge in energy that whether the gap is direct is too close to tell. Taken at face value, the conduction band is 0.05 eV higher at the zone-boundary point k = (0, 0.5, 1) than at a point near k = (0.2, 0.2, 0).", "On 16 k-points, with the screening and the empty bands cut off at 100 eV, G₀W₀'s gap is an unconverged 4.60 eV between the final edge states. Extrapolating the mesh, from 8 and 16 points, changes that by −0.01 eV. The DFT code's own correction for the incomplete basis, taken from two further runs on that finer mesh, one without it and one with it and with the program's own choice of bands and screening cutoff, changes it by +0.10 eV. The numerical error is about ±0.25 eV, mostly from the basis. The basis's share of that error isn't measured for this crystal, but is taken as 40% of the correction, and at least 0.25 eV.", "G₀W₀ more than doubles r²SCAN's gap, so it depends more than usual on that start. In our tests on 14 such crystals (with an extrapolated basis), a start from HSE06 gave 0.1 to 1.3 eV more, with a median of 0.45.", "The compact d levels of Ag and Ti converge very slowly with the basis in GW, so where they form a band edge, the gap rests on the DFT code's correction for that basis, and may be off by a few tenths of an eV. Its accuracy isn't established for Ti, where the error may be larger.", "As is usual, this G₀W₀ takes only the self-energy's diagonal, and linearises the quasiparticle equation. The weights Z are from the runs without the basis correction.", "The DFT code gives the quasiparticle levels and their correction for the basis, and our own scripts extrapolate them in k-points and interpolate them onto a denser mesh of k-points."]}, "run_times": {"this_property": ["G₀W₀@r²SCAN quasiparticle energies with their ground state, 2 runs (36 atoms, 1,184 bands, 100 eV screening cutoff): 64 s (16 k-points) and 80 s (2×2×2 k-mesh) on 16 vCPUs (Intel Xeon).", "r²SCAN single point with band energies, 2 runs (36 atoms, 25 k-points, bands at 2 k-points): 17 to 18 s each on 4 vCPUs (Intel Xeon).", "G₀W₀@r²SCAN quasiparticle energies without the basis correction, with their ground state (36 atoms, 16 k-points, 1,184 bands, 100 eV screening cutoff): 4.3 min on 4 vCPUs (Intel Xeon).", "G₀W₀@r²SCAN quasiparticle energies with the basis correction, with their ground state (36 atoms, 16 k-points, 756 bands, 100 eV screening cutoff): 4.1 min on 4 vCPUs (Intel Xeon).", "r²SCAN+SOC single point with band energies (36 atoms, 25 k-points, with a search for the band edges over many further k-points): 48 s on 16 vCPUs (Intel Xeon).", "Together these used 87 vCPU-minutes."]}}